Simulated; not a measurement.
{"what": "Modifying a surface, as before an etch: added HCl, on a rearranged form of bare anatase TiO₂(001)", "coverage": "14 HCl molecules in the cell, which is 10.9 per nm², or 14/9 for each (1×1) cell of the unreconstructed face", "series": "The coverage changes, through 1, 2, 4, 7, 9 and 14 in the cell.", "method": "Plane-wave PAW DFT in our DFT code, with a smooth cutoff centred on 570 eV, a Γ-centred 2×2 mesh, a dipole correction, and Gaussian smearing of 0.02 eV, extrapolated to zero. Slabs and gases were relaxed in r²SCAN+rVV10. RPBE, rev-vdW-DF2 and HSE06 are single points on the r²SCAN+rVV10 structures and lattice, and of those only rev-vdW-DF2 has dispersion. The cell keeps the untreated lattice, so a modified layer can be strained. Energies have no zero-point, thermal or spin–orbit terms, and none is a barrier. Each slab's energy had a search for lower electronic states, spin-polarised ones included (a lighter one in HSE06). Each gas is the lowest of a few shapes, in each functional's own lowest spin, which needn't be the measured ground state.", "starting_surface": "Ti₃₆O₇₂, over 128.3 Å². The slab was cut from the bulk crystal, with 4 trilayers, of which the lowest 2 are held. Its back is bare and relaxed. This slab is the plain cut, which leaves out any reconstruction of the real clean face. An adsorbate can open its strained Ti–O–Ti bridges. All that, and any count in its name, describes the surface as it was first made. A further search with nothing added, on learned potentials and then in DFT, found a rearranged form, which is the start here. Its energy against the first, in eV a cell, is -0.79 in r²SCAN+rVV10, -2.06 in RPBE and -0.95 in rev-vdW-DF2. Back bonds broken: 8 Ti–O. New ones: 3 Ti–O. Atoms other than H, N, O, S and halogens that lie over 1.2 Å from the first places that they best match: 2 Ti (up to 2.6 Å). Its top, from which heights count, lies 1.7 Å above the first form's. A real surface needn't have this form.", "search": "Basin hopping with short anneals, on the learned potentials PET-MAD-XS and PET-MAD-S (1.6), which have no spin, tried 9,967 structures, with the added atoms on the surface, in its bonds and beneath it. From the lowest, 200 more were tried on another learned potential. The lowest from a search that began on the surface as it was first made was a start and a candidate too. The lowest structures with other added elements were also tried here, first on a learned potential. The surface's own atoms could move, but none was added or lost. A structure didn't count if a molecule had come off (but for a hydride that hydrogen bonds hold), if two like added atoms had bonded, if one lay among the held atoms, or if it stood over 6 Å above the starting top. DFT calculated 21 of them and relaxed 15, with PET-MAD-S choosing the optimiser's steps. The lowest in this cell needn't be the real surface's form, nor one that it can reach.", "known_errors": "This surface's values haven't been checked against measurements. On elemental metals, r²SCAN+rVV10 overbound 14 measured adatoms by a mean 12% of their bonds (0.41 eV), and RPBE erred by 5%. Against nine measured enthalpies of reactions among main-group gases, the bare electronic energies were off by a mean 2% (0.16 eV) in r²SCAN+rVV10, 8% in RPBE, 5% in rev-vdW-DF2 and 2% in HSE06. Against four of tungsten's fluorides, which also lack spin–orbit coupling, r²SCAN+rVV10 overbound by a mean 7% (0.9 eV). Removal energies haven't been checked against measurements, and aren't etch rates. They can jump by several eV between coverages, with how well the hole heals. Of about 1,600 whose remaining atoms another calculation also reached, a fifth were over 10% lower with the rest in its lowest known form. RPBE's removal energies can be far below the others'. In one test each on Si, TiN and HfO₂, relaxing the slabs in RPBE at its own volume raised them by 1, 5 and 19% (up to 0.65 eV), which closed under a fifth of that difference. A second search, twice as hard and from another seed, ended over 0.05 eV a cell above or below the first in 3 of 78 plain overlayers, and in 33 of 76 rebuilt layers. Those 33 differed by a median 3% of the mean reaction energy (0.04 eV), and four by over 10%. On the same structures and one k-point, VASP differed from our DFT code by a mean 0.7% in both 173 reaction energies (0.01 eV) and 100 removal energies (0.03 eV). Lower structures can still have been missed. A rebuilt layer's shift of levels depends on the structure that its search ended in, which all the methods share. In 76 such layers a second search moved it by a mean 22% (0.24 eV) in r²SCAN+rVV10, and by up to 2 eV, with a change of sign. It moved 78 plain overlayers' shifts by a mean 4%, and seven of those by 0.05 to 0.5 eV.", "lowest_structure_in_r²SCAN+rVV10": "Back bonds broken in the cell: 6. Added atoms that lie beneath a neighbour, other than H on N, O or a halogen: 1. Atoms other than H, N, O, S and halogens that lie over 1.2 Å from the starting places that they best match: 2 Ti (up to 6.3 Å; 2 lifted by over 1.5 Å, and at most 4.6). Still whole: 2 of the 14 HCl. New bonds among the surface's own atoms: 2 Ti–O. Formed, and still on the surface: 4 H₂O (4 bonded to an atom of the surface).", "reaction_energies_eV (negative is downhill)": [{"reaction": "HCl(g) → HCl(surface, split or whole)", "mean_from_the_starting_surface": {"r²SCAN+rVV10": -0.95, "RPBE": -0.33, "rev-vdW-DF2": -0.8, "HSE06": -0.68}, "methods_on_its_sign": "they agree", "mean_from_9_to_14_in_the_cell": {"r²SCAN+rVV10": -0.5, "RPBE": -0.19, "rev-vdW-DF2": -0.43, "HSE06": -0.34}}], "taking_off_an_atom": {"about": "The energy to take one atom of the surface into the gas, alone or with ligands from within 5 Å. PET-MAD-S ranked up to 12 unlike atoms that have enough within that reach, mostly with only their own and the nearest others, and DFT relaxed what the easiest of those left behind. That had no further search, so each value is an upper bound on its reaction's energy in this cell. A lone atom was taken from a modified site. Bonds and moves are net changes, since a like atom can drop into the hole. Only these products were tried.", "from_this_surface": [{"leaves_as": "TiCl₄(g)", "its_unpaired_electrons_in_r²SCAN+rVV10": 0, "energy_eV": {"r²SCAN+rVV10": 0.88, "RPBE": -0.44, "rev-vdW-DF2": 0.65, "HSE06": 0.16}, "methods_on_the_sign": "they disagree, though the two with dispersion agree", "bonds_cut": {"Ti–O": 1, "Ti–Cl": 1}, "its_ligands": "It had 4 of its 4 ligands already.", "atoms_tried": 2, "largest_move_of_the_rest_Å": 1.53}, {"leaves_as": "H₂O(g)", "its_unpaired_electrons_in_r²SCAN+rVV10": 0, "energy_eV": {"r²SCAN+rVV10": 0.9, "RPBE": 0.16, "rev-vdW-DF2": 0.73, "HSE06": 0.56}, "methods_on_the_sign": "they agree", "bonds_cut": {"Ti–O": 1}, "its_ligands": "It had 2 of its 2 ligands already.", "atoms_tried": 3, "largest_move_of_the_rest_Å": 0.98}]}, "the_modified_layer": {"about": "All in r²SCAN+rVV10, as means over each group. For the surface's own atoms, two numbers are the values before and after the modification. Bonds are judged by distance. A back bond joins two of the starting surface's atoms, other than H and terminal groups, and counts as broken once it's 25% longer or another atom has gone into it. ICOHP (more negative for a stronger covalent bond, and not a bond energy) and the bond order ICOBI come from our DFT code's own, still provisional projection, and compare only between bonds of the same elements. Bader's charges are left out where their basins are in doubt. Löwdin's depend on the projection, and show only trends.", "added_atoms": [{"atoms": "9 Cl, bonded to 1 Ti", "height_over_those_Å": 1.3, "Bader_charge_e": -0.58, "Löwdin_charge_e": -0.33, "Cl–Ti": {"length_Å": 2.265, "range_Å": [2.2, 2.32], "ICOHP_eV": -4.32, "ICOBI": 0.88}}, {"atoms": "2 Cl, bonded to 1 H", "height_over_those_Å": 0.51, "Bader_charge_e": -0.35, "Löwdin_charge_e": -0.16, "Cl–H": {"length_Å": 1.306, "ICOHP_eV": -7.51, "ICOBI": 0.84}}, {"atoms": "2 Cl, bonded to 2 Ti", "height_over_those_Å": 1.24, "Bader_charge_e": -0.62, "Löwdin_charge_e": -0.34, "Cl–Ti": {"length_Å": 2.479, "range_Å": [2.38, 2.53], "ICOHP_eV": -2.5, "ICOBI": 0.44}}, {"atoms": "1 Cl, bonded to 1 Ti, with at least one of those over 0.6 Å above it", "height_over_those_Å": -0.68, "Bader_charge_e": -0.5, "Löwdin_charge_e": -0.24, "Cl–Ti": {"length_Å": 2.187, "ICOHP_eV": -4.86, "ICOBI": 1.1}}, {"atoms": "12 H, bonded to 1 O", "height_over_those_Å": 0.13, "Bader_charge_e": 0.63, "Löwdin_charge_e": 0.4, "H–O": {"length_Å": 0.977, "ICOHP_eV": -9.1, "ICOBI": 0.73}}, {"atoms": "2 H, bonded to 1 Cl", "height_over_those_Å": -0.51, "Bader_charge_e": 0.35, "Löwdin_charge_e": 0.25, "H–Cl": {"length_Å": 1.306, "ICOHP_eV": -7.51, "ICOBI": 0.84}}], "lowest_and_highest_added_atom_over_the_starting_top_Å": [-4.19, 5.58], "mean_distance_to_the_nearest_like_added_atom_Å": {"Cl": 3.41, "H": 2.2}, "the_surface's_atoms": [{"atoms": "3 O, bonded to 1 H of the added atoms", "rise_Å": -0.38, "Bader_charge_e": [-1.11, -1.23], "change_of_Löwdin_charge_e": -0.04, "back_bonds_an_atom": {"before": 2.0, "kept": 2.0}, "kept_back_bonds": {"to": "Ti", "length_Å": [1.91, 2.02], "ICOHP_eV": [-5.58, -3.51], "ICOBI": [0.943, 0.491]}}, {"atoms": "1 lifted O, bonded to 1 H of the added atoms", "rise_Å": 1.5, "Bader_charge_e": [-1.08, -1.22], "change_of_Löwdin_charge_e": -0.07, "back_bonds_an_atom": {"before": 2.0, "kept": 2.0}, "kept_back_bonds": {"to": "Ti", "length_Å": [1.834, 2.001], "ICOHP_eV": [-5.81, -3.46], "ICOBI": [0.981, 0.517]}}, {"atoms": "3 O, bonded to 2 H of the added atoms", "rise_Å": 0.11, "Bader_charge_e": [-1.15, -1.25], "change_of_Löwdin_charge_e": 0.05, "back_bonds_an_atom": {"before": 2.3, "kept": 0.7, "broken": 1.7, "new": {"Ti": 0.3}}, "kept_back_bonds": {"to": "Ti", "length_Å": [1.999, 2.13], "ICOHP_eV": [-4.14, -2.67], "ICOBI": [0.613, 0.339]}}, {"atoms": "1 lifted O, bonded to 2 H of the added atoms", "rise_Å": 2.64, "Bader_charge_e": [-1.13, -1.2], "change_of_Löwdin_charge_e": 0.04, "back_bonds_an_atom": {"before": 2.0, "kept": 1.0, "broken": 1.0}, "kept_back_bonds": {"to": "Ti", "length_Å": [1.814, 2.192], "ICOHP_eV": [-6.2, -2.18], "ICOBI": [1.017, 0.287]}}, {"atoms": "5 Ti, bonded to 1 Cl of the added atoms", "rise_Å": -0.02, "Bader_charge_e": [2.31, 2.31], "change_of_Löwdin_charge_e": -0.06, "back_bonds_an_atom": {"before": 5.0, "kept": 4.6, "broken": 0.4}, "kept_back_bonds": {"to": "O", "length_Å": [1.921, 1.931], "ICOHP_eV": [-4.7, -4.47], "ICOBI": [0.735, 0.668]}}, {"atoms": "1 Ti, bonded to 2 Cl of the added atoms", "rise_Å": -0.23, "Bader_charge_e": [2.25, 2.27], "change_of_Löwdin_charge_e": -0.11, "back_bonds_an_atom": {"before": 4.0, "kept": 4.0}, "kept_back_bonds": {"to": "O", "length_Å": [1.902, 1.929], "ICOHP_eV": [-5.6, -4.55], "ICOBI": [0.951, 0.706]}}, {"atoms": "1 lifted Ti, bonded to 3 Cl of the added atoms", "rise_Å": 2.17, "Bader_charge_e": [2.26, 2.24], "change_of_Löwdin_charge_e": -0.16, "back_bonds_an_atom": {"before": 4.0, "kept": 3.0, "broken": 1.0}, "kept_back_bonds": {"to": "O", "length_Å": [1.822, 1.984], "ICOHP_eV": [-6.04, -4.07], "ICOBI": [0.999, 0.628]}}, {"atoms": "1 lifted Ti, bonded to 4 Cl of the added atoms", "rise_Å": 4.58, "Bader_charge_e": [2.26, 2.1], "change_of_Löwdin_charge_e": -0.29, "back_bonds_an_atom": {"before": 4.0, "kept": 1.0, "broken": 3.0}, "kept_back_bonds": {"to": "O", "length_Å": [1.829, 2.049], "ICOHP_eV": [-5.88, -2.96], "ICOBI": [0.996, 0.433]}}], "broken_back_bonds_in_the_cell": 6, "held_by_hydrogen_bonds_alone": {"HCl": 2}}, "levels_eV": {"about": "The edges are the highest filled and lowest empty levels on the mesh, from the vacuum over the top face. The whole slab's are often states of its untreated back, so the upper half's take only levels with a third or more of their weight above about the starting slab's middle, and can jump by 1 eV or more as a level crosses that share. They are a thin slab's, which may be surface states, and aren't the bulk's ionisation energy or electron affinity.", "edges": {"r²SCAN+rVV10": {"before": {"whole_slab": [-7.1, -4.71], "upper_half": [-7.31, -4.43]}, "after": {"whole_slab": [-8.22, -6.34], "upper_half": [-8.22, -6.34]}}, "HSE06": {"before": {"whole_slab": [-7.83, -4.29], "upper_half": [-8.03, -4.0]}, "after": {"whole_slab": [-8.83, -5.99], "upper_half": [-8.83, -5.99]}}}, "rise_of_the_vacuum_level_over_the_held_atoms'_potential": {"r²SCAN+rVV10": 1.61, "RPBE": 1.61, "rev-vdW-DF2": 1.48, "HSE06": 1.67}}, "other_structures": {"others_that_r²SCAN+rVV10_relaxed_to_within_0.01_to_0.2_eV_a_cell": 7, "some_with_other_sites_or_bonds (which needn't be the next lowest)": [{"r²SCAN+rVV10_energy_above_this_one_eV_a_cell": 2.97, "added_atoms": "7 H bonded to 1 Cl; 7 H bonded to 1 O; 6 Cl bonded to 1 H; 6 Cl bonded to 1 Ti; 1 Cl bonded to 1 H and 1 Ti; 1 Cl bonded to 2 Ti. Broken bonds of the surface's own: 0. New ones: 2."}]}, "structure": {"about": "Relaxed in r²SCAN+rVV10, in Cartesian Å, and without its 36 deepest atoms.", "cell": [[11.325, 0.0, 0.0], [0.0, 11.325, 0.0], [0.0, 0.0, 28.0]], "added": ["Cl 6.04 4.80 17.43", "Cl 7.89 3.28 15.35", "Cl 3.79 3.78 15.20", "Cl 5.95 6.60 14.57", "Cl 1.30 0.13 13.53", "Cl 0.60 6.86 13.48", "H 2.39 10.93 13.06", "H 7.14 0.37 13.03", "Cl 9.60 1.58 12.99", "H 1.73 6.47 12.94", "H 5.80 1.19 12.94", "H 5.42 3.97 12.71", "Cl 8.92 4.98 12.58", "H 0.27 10.07 12.30", "H 0.19 8.48 12.19", "Cl 3.46 5.61 12.07", "Cl 3.75 9.42 12.03", "Cl 3.94 1.86 11.99", "Cl 7.44 8.01 11.20", "Cl 0.18 3.61 10.77", "H 5.02 7.49 10.40", "H 2.38 3.67 10.18", "H 10.39 6.94 9.90", "H 9.88 4.83 9.87", "H 8.42 5.42 9.83", "H 0.66 6.86 9.69", "Cl 5.98 5.10 9.67", "H 11.32 4.37 7.66"], "others": ["Ti 5.86 4.52 15.25", "O 6.13 3.81 13.35", "O 6.72 1.20 13.28", "Ti 7.84 3.02 12.84", "O 0.02 9.32 11.71", "O 7.48 2.78 11.09", "O 7.57 11.27 10.26", "O 11.28 11.28 10.06", "O 11.21 7.46 9.93", "O 4.21 7.49 9.86", "O 3.28 3.73 9.80", "Ti 3.54 5.68 9.76", "Ti 3.72 9.52 9.73", "O 3.71 11.29 9.72", "Ti 3.81 1.77 9.70", "Ti 7.54 1.66 9.69", "Ti 11.30 9.52 9.67", "Ti 7.52 9.59 9.61", "Ti 11.32 1.67 9.53", "O 9.29 5.44 9.38", "O 1.87 9.24 9.30", "O 9.43 9.37 9.27", "O 5.64 1.89 9.25", "O 9.41 1.90 9.25", "O 5.67 9.53 9.23", "O 1.89 6.02 9.22", "O 1.86 1.71 9.20", "O 3.82 5.60 7.74", "O 11.32 9.51 7.72", "O 7.52 1.80 7.70", "O 7.56 9.38 7.68", "O 3.74 9.36 7.66", "O 11.29 1.90 7.66", "O 3.78 1.88 7.63", "O 11.30 5.34 7.58", "O 7.55 5.76 7.42", "Ti 1.97 5.66 7.30", "Ti 5.60 9.39 7.28", "Ti 1.90 9.40 7.28", "Ti 9.45 9.41 7.28", "Ti 1.94 1.86 7.27", "Ti 9.36 1.86 7.26", "Ti 5.63 1.85 7.26", "Ti 5.73 5.61 7.23", "Ti 9.31 5.65 7.22", "O 9.58 7.51 6.88", "O 1.91 3.74 6.88", "O 9.42 11.29 6.86", "O 5.61 7.51 6.86", "O 1.89 11.28 6.86", "O 9.35 3.73 6.86", "O 5.64 11.28 6.85", "O 1.79 7.50 6.85", "O 5.70 3.73 6.84", "O 1.88 1.84 5.29", "O 1.88 5.61 5.29", "O 1.88 9.39 5.29", "O 5.66 1.84 5.29", "O 5.66 5.61 5.29", "O 5.66 9.39 5.29", "O 9.43 1.84 5.29", "O 9.43 5.61 5.29", "O 9.43 9.39 5.29", "Ti 1.88 11.31 4.87", "Ti 1.88 3.76 4.87", "Ti 1.88 7.54 4.87", "Ti 5.66 11.31 4.87", "Ti 5.66 3.76 4.87", "Ti 5.66 7.54 4.87", "Ti 9.43 11.31 4.87", "Ti 9.43 3.76 4.87", "Ti 9.43 7.54 4.87"]}, "run_times": ["r²SCAN+rVV10 relaxation of the starting surface in our DFT code, with other functionals' single points, 2 runs (108 atoms): 575 to 1,186 s each on 16 vCPUs (AMD EPYC, AMD EPYC 9755).", "r²SCAN+rVV10 relaxations of a gas in our DFT code, with other functionals' single points, 3 runs (2 to 5 atoms): 163 to 800 s each on 8 vCPUs (AMD EPYC).", "relaxations with the treatment undone, on the learned potential PET-MAD-S (1.6): 31 s on 16 vCPUs (AMD EPYC 9755).", "HSE06 single points in our DFT code, from r²SCAN+rVV10's states, 2 runs (108 to 136 atoms): 47 to 146 s each on one H100.", "basin hopping on the learned potentials PET-MAD-XS and PET-MAD-S (1.6), 2 runs (136 atoms): 4,232 to 5,504 s each on 16 vCPUs (AMD EPYC).", "random changes to structures, with no calculation: 9 s on 4 vCPUs (Intel Xeon).", "relaxations with a learned potential, and not DFT, 4 runs (136 atoms): 2 to 33 s each on one shared H100.", "r²SCAN+rVV10 relaxations of a coverage's candidates in our DFT code, with other functionals' single points (136 atoms): 8,571 s on 16 vCPUs (Intel Xeon 6975P-C).", "r²SCAN+rVV10 relaxations of the surfaces that products leave behind, in our DFT code, with other functionals' single points (133 atoms): 3,217 s on 16 vCPUs (AMD EPYC 9755)."]}